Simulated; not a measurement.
{"formula": "RbTl2CuBr5", "space_group": "I4cm", "property": "relaxed structure and formation energy", "method": {"name": "r²SCAN+U+rVV10 (U = 3 eV on Cu)", "program": "our DFT code", "known_error": "On oxides, oxysalts and halides of mono- and divalent Cu in our tests, each left out of the fit of its elements' energies, it missed measured formation enthalpies by 0.02 eV per atom on average. Its competing phases and elements may have used any of our builds. Put on one zero, their energies agreed within 0.13 meV per atom in nine of ten, but about one magnetic run in fifty ended in another state."}, "notes": ["A learned potential took the relaxation's first steps, and DFT finished it. No distortion of lower symmetry was looked for, except any that an order of spins or orbitals brings, so the crystal may be unstable against one.", "The values with spin–orbit coupling rest on a further run, with no atom moved and the spins started along c. All the others leave it out. In our tests on six compounds, our DFT code and VASP differed by 0.01 eV per atom on average in the coupling's effect on the formation energy.", "The hull is built from a list of measured and predicted phases of these elements, in the same method. Most of those were relaxed by a learned potential and then loosely by DFT, which in a few left the potential's cell as it was.", "The energies of the metals with a U, and of O₂, F₂ and Cl₂, each have a shift that is fitted to measured formation enthalpies.", "The states at the Fermi level are averaged over about 0.1 eV.", "A label such as Br1 counts that element's sites, in the structure's order.", "The formation energy is relative to bcc Rb, hcp Tl, Cu's fitted energy and solid Br₂.", "Our list of phases has no other structure of this formula, so none was compared.", "r²SCAN+U+rVV10 can choose the wrong magnetic order, or give one to a crystal that really has none.", "With a U, an order of the d orbitals can distort a crystal far more than it really does."], "caution": "Some of these results are doubtful; see the notes after them.", "structure": {"cell": {"a": 8.589, "c": 14.901}, "sites": [["Rb", "4a", 0, 0, 0], ["Tl", "8c", 0.1582, 0.6582, 0.2487], ["Cu", "4b", 0.5, 0, 0.4987], ["Br", "4a", 0, 0, 0.2487], ["Br", "8c", 0.1499, 0.6499, 0.8969], ["Br", "8c", 0.153, 0.653, 0.6026]], "relaxed_in": "r²SCAN+U+rVV10 (U = 3 eV on Cu)", "before_relaxation": {"source": "a calculated one from the Alexandria database", "space_group": "I4/mcm", "cell": {"a": 8.94, "c": 15.178}, "sites": [["Rb", "4a", 0, 0, 0.25], ["Tl", "8h", 0.1664, 0.6664, 0], ["Cu", "4b", 0, 0.5, 0.25], ["Br", "4c", 0, 0, 0], ["Br", "16l", 0.1454, 0.6454, 0.3532]]}}, "values": {"formation_energy_eV_per_atom": -1.01, "energy_above_hull_meV_per_atom": 22, "band_gap_eV": 0.0, "states_at_fermi_level_per_eV_per_atom": 0.35, "unenhanced_sommerfeld_coefficient_mJ_per_K2_per_mol_of_atoms": 0.83, "density_g_per_cm3": 5.78, "volume_Å3_per_atom": 30.53, "magnetic_order": "antiferromagnetic", "kind_of_order_is_decided_in_this_method": false, "net_moment_μB_per_formula_unit": 0.0, "formation_energy_with_spin_orbit_eV_per_atom": -0.973, "band_gap_with_spin_orbit_eV": 0.0, "states_at_fermi_level_with_spin_orbit_per_eV_per_atom": 0.43, "dimensions_of_bonding": 3, "is_polar": false, "nearest_neighbours_Å": {"Cu–Br": 2.37, "Tl–Br": 3.16, "Rb–Br": 3.6}, "neighbours": {"Rb": "10 Br at 3.60 to 3.75 Å", "Tl": "8 Br at 3.16 to 3.45 Å", "Cu": "4 Br (2 at 2.37 and 2 at 2.42 Å) [CuBr₄ tetrahedron, angles 100 to 114°]", "Br1": "4 Tl at 3.24 Å and 2 Rb at 3.71 and 3.75 Å", "Br2": "1 Cu at 2.37 Å, 3 Tl (1 at 3.21 and 2 at 3.45 Å) and 2 Rb at 3.61 Å", "Br3": "1 Cu at 2.42 Å, 3 Tl (1 at 3.16 and 2 at 3.45 Å) and 2 Rb at 3.60 Å"}, "shortest_distances_of_other_pairs_Å": {"Tl–Tl": 3.84}, "lowest_mixture_of_other_formulas": [{"formula": "Tl2CuBr3", "space_group": "Pnnm", "share_of_atoms": 0.5, "formation_energy_eV_per_atom": -0.819, "structure_is_by_analogy": true}, {"formula": "Rb3TlBr6", "space_group": "Pnma", "share_of_atoms": 0.37, "formation_energy_eV_per_atom": -1.476, "structure_is_by_analogy": true}, {"formula": "CuBr2", "space_group": "C2/m", "share_of_atoms": 0.083, "formation_energy_eV_per_atom": -0.451, "structure_is_from": "the Materials Project"}, {"formula": "Tl2Br3", "space_group": "C2/c", "share_of_atoms": 0.046, "formation_energy_eV_per_atom": -0.826, "structure_is_from": "the Materials Project"}], "energy_above_that_mixture_meV_per_atom": 22}, "notes_on_the_results": {"notes": ["The crystal's structure is within 0.1 Å of space group I4/mcm.", "The crystal's relaxation began in space group I4/mcm with 18 atoms in the primitive cell, and didn't keep that symmetry.", "Through its 8 Br, Tl shares faces with 5 Tl, edges with 2 Cu, and corners with 2 Tl and 2 Cu. Through its 4 Br, Cu shares edges with 4 Tl, and corners with 4 Tl. That count leaves out Rb.", "The magnetic order is undecided, since the lowest states are too close to rank with confidence.", "Occupations of the d shells' natural orbitals, out of 1 for each spin, with U = 3 eV on Cu: Cu, majority 1.00 × 2, 0.99 × 3 and minority 1.00 × 2, 0.99, 0.98, 0.69.", "The electrons with a U may settle in several states, and this is the lowest that a search found in this cell. The orbitals with a U have less symmetry than the starting structure, and the atoms were free to follow.", "Its Fermi level lies about 0.2 eV below a gap of about 3.5 eV, with 4 holes between them for every 36 atoms.", "The crystal comes out as a metal with its U, which suits insulators: a U favours moments, and an order of charges or orbitals that would open a gap can be missed."]}, "run_times": {"relaxation_and_ground_state": ["The learned potential PET-MAD, first guess at the structure, which DFT may not use (18 atoms): 13 s on 4 vCPUs (AMD EPYC).", "Our DFT code, r²SCAN+U+rVV10 single point (18 atoms, 16 k-points, spin-polarised): 1.7 min on 4 vCPUs (Intel Xeon).", "Our DFT code, r²SCAN+U+rVV10 search for the lowest filling of the orbitals, 3 runs (spin-polarised, light settings): from 78 s to 4.7 min (both of those: 18 atoms, 9 k-points) on 4 vCPUs, summing to 8.2 min.", "Our DFT code, r²SCAN+U+rVV10 single point, 6 runs (18 atoms): from 13 s to 39 s (both of those: 16 k-points, spin-polarised) on 4 vCPUs, summing to 2.1 min.", "Our DFT code, r²SCAN+U+rVV10 single point, 11 runs (spin-polarised, light settings): from 9 s (18 atoms, 75 k-points) to 43 s (36 atoms, 32 k-points) on 16 vCPUs, summing to 4.1 min.", "Our DFT code, r²SCAN+U+rVV10 relaxation, 8 runs: from 16 s (18 atoms, 75 k-points, spin-polarised, 2 steps) to 2.7 min (36 atoms, 108 k-points, spin-polarised, 4 steps) on 16 vCPUs, summing to 7.1 min.", "Our DFT code, r²SCAN+U+rVV10 single point with band energies (36 atoms, 108 k-points, bands at 53 k-points, spin-polarised): 4.6 min on 16 vCPUs (Intel Xeon).", "Our DFT code, r²SCAN+U+rVV10 single point with density of states (36 atoms, 3×3×3 k-mesh, 6×6×6 k-mesh for the density of states, spin-polarised): 74 s on 16 vCPUs (AMD EPYC).", "Our DFT code, r²SCAN+U+rVV10+SOC single point with density of states (36 atoms, 3×3×3 k-mesh, 6×6×6 k-mesh for the density of states): 2.4 min on 16 vCPUs (AMD EPYC).", "Together these used 6.0 vCPU-hours."]}}